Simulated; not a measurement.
{"molecule": "P(SH)2", "what": "The cross section and rate for the ionisation of bis(sulfanyl)phosphorus by electrons, with its polarisability, in the gas", "formula": "H2PS2", "ligands": {"SH": "sulfanyl"}, "about": "Each species is calculated as one molecule in vacuum, in its lowest form found. Molecules are chosen to fill series, and some have never been made.", "series": ["The ions of M(SH)2, in the gas", "The ions of PX2, in the gas", "The ions of P(SH)ₙ, in the gas"], "method": {"structure": "The lowest form found of the neutral, a doublet, from starts that the learned potential OrbMol-v2 proposed. It was relaxed in ωB97X-D3(BJ), in PySCF.", "cross_section": "The binary-encounter-Bethe (BEB) model of Kim and Rudd (Phys. Rev. A 50, 3954), a formula with no fitted constant, on the binding and kinetic energies of Hartree–Fock orbitals from PySCF 2.15.1. Those are in def2-TZVP. The level with the largest share (93%) of the orbital that ωB97X-D3(BJ)'s ion lacks is moved to ωB97M-V's vertical ionisation energy, as is any that lies above that, and the others keep Hartree–Fock's energies, which are often too deep. The rates depend strongly on those levels, so they're rougher than the peak. It's the total over all the ions that a collision gives, but leaves out excitation followed by autoionisation. Orbitals of like energies are listed together. Atoms beyond Ne have that basis uncontracted, and SBKJC core potentials, after Huo and Kim (Chem. Phys. Lett. 319, 576). Ionisation from those cores is left out.", "on_G₀W₀'s_levels": "The same sum, on ωB97X-D3(BJ)'s orbitals in that basis, with their binding energies from PySCF's G₀W₀ (density-fitted, by analytic continuation), and with no level moved. Each estimates a band of the photoelectron spectrum, without spin–orbit coupling, though beyond about 20 eV a real band often breaks up into satellites. Levels that DFT puts deeper than 40 eV only keep DFT's energies, and are marked so. A level's make-up is Löwdin's, in the free atoms' orbitals. Each spin has levels of its own, which only roughly stand for the ion's multiplets.", "dipole_and_polarisability": "ωB97M-V without its VV10 term, in PySCF, with all electrons in x2c-TZVPPall and diffuse functions. The polarisability is the electronic part alone, from the dipole in small static fields."}, "checks_against_measurements": ["On 13 measured peak cross sections of main-group molecules (etchants, CO2 and halides of Si, Ga, Ge and Sn), BEB on Hartree–Fock's levels is off by a mean of 1.54 Å² (20.6%), and it misses the limits that were set beforehand (20% in values, 50% in their differences, and 85% of those with the right sign). Its mean signed error is -9.8%, and its largest is 3.71 Å². Its differences between related molecules are 38% off, and 10 of the 11 that are clearly not zero have the right sign. On those 13, BEB on G₀W₀'s levels is off by 22.7%, and misses the limits too. On 7 more (alcohols, oxides of nitrogen and C2H2), which are too few to judge, the two are off by 12.5% and 20.6%, or 16.1% and 19.5% with a rough value for SiMe4.", "The rates, and the cross sections away from the peak, aren't checked.", "On 240 measured photoelectron bands up to 20 eV, of 50 small closed-shell molecules with no metal (matched in order), G₀W₀ is off by a mean of 0.24 eV (1.6%) and at most 1.0 eV, which passes the limit of 3% that was set beforehand. On 58 measured first bands of closed shells, many with heavy atoms, G₀W₀ is off by a mean of 0.15 eV (1.3%) and at most 0.5 eV, which passes the limit of 3% that was set beforehand. Radicals' aren't checked.", "On 16 measured polarisabilities (of hydrides, halides, three metallocenes and OsO4), ωB97M-V is off by a mean of 0.31 Å³ (3.6%), which passes the limit of 6% that was set beforehand, as do its trends. It had no case like this one, so this counts as unchecked."], "vertical_ionisation_energy_eV": {"ωB97M-V": 7.47, "PBE0-D3(BJ)": 7.59, "r²SCAN-D4": 7.53, "B2GP-PLYP-D3(BJ)": 7.48, "CCSD(T)": 7.51}, "Hartree–Fock_orbitals_[binding_eV,kinetic_eV,electrons]": [[8.3, 19.6, 1, "moved to the ionisation energy"], [10.1, 18.4, 1], [10.7, 18.3, 2], [11.4, 16.4, 1], [11.4, 18.4, 1], [12.9, 16.2, 1], [13.3, 18.6, 2], [14.7, 19.8, 2], [15.6, 15.6, 1], [16.0, 16.2, 1], [19.4, 14.9, 1], [20.8, 14.2, 1], [26.4, 12.4, 2], [28.3, 9.8, 2]], "BEB_cross_section_Å²": {"8 eV": 0.0938, "10 eV": 0.454, "12 eV": 1.2, "15 eV": 2.88, "20 eV": 5.73, "30 eV": 9.19, "50 eV": 11.5, "70 eV": 11.5, "100 eV": 10.7, "200 eV": 7.9, "500 eV": 4.38, "1000 eV": 2.59}, "its_peak": {"eV": 60, "Å²": 11.6}, "BEB_rate_coefficient_for_Maxwellian_electrons_m³_per_s": {"kT = 2 eV": {"value": 6.9e-16, "with_the_methods'_highest_and_lowest_ionisation_energies": [6.6e-16, 6.9e-16]}, "kT = 3 eV": {"value": 4.2e-15, "with_the_methods'_highest_and_lowest_ionisation_energies": [4.1e-15, 4.2e-15]}, "kT = 5 eV": {"value": 2.2e-14, "with_the_methods'_highest_and_lowest_ionisation_energies": [2.2e-14, 2.2e-14]}, "kT = 10 eV": {"value": 9.7e-14, "with_the_methods'_highest_and_lowest_ionisation_energies": [9.7e-14, 9.7e-14]}}, "on_G₀W₀'s_levels": {"G₀W₀_levels_[binding_eV,kinetic_eV,electrons,make-up]": [[7.7, 19.5, 1, "59% P 3p, 40% S 3p"], [9.8, 18.8, 1, "86% S 3p"], [10.2, 19.1, 1, "80% S 3p"], [10.5, 18.0, 1, "51% S 3p, 30% P 3p"], [10.9, 18.5, 1, "62% S 3p, 23% P 3p"], [11.1, 16.3, 1, "76% S 3p, 20% P 3p"], [11.9, 16.2, 1, "59% S 3p, 34% P 3p"], [12.8, 18.6, 2, "68% S 3p, 23% P 3p"], [14.0, 20.1, 2, "54% S 3p, 27% H 1s"], [14.9, 15.9, 2, "52% S 3p"], [17.9, 14.8, 1, "40% P 3s, 32% S 3p"], [18.5, 14.4, 1, "44% P 3s, 27% S 3p"], [22.9, 12.5, 2, "70% S 3s"], [24.3, 9.8, 2, "56% S 3s, 20% P 3s"]], "BEB_cross_section_Å²": {"8 eV": 0.0461, "10 eV": 0.404, "12 eV": 1.3, "15 eV": 3.25, "20 eV": 6.38, "30 eV": 10.2, "50 eV": 12.5, "70 eV": 12.5, "100 eV": 11.5, "200 eV": 8.47, "500 eV": 4.67, "1000 eV": 2.76}, "its_peak": {"eV": 58, "Å²": 12.6}, "BEB_rate_coefficient_for_Maxwellian_electrons_m³_per_s": {"kT = 2 eV": 7.1e-16, "kT = 3 eV": 4.6e-15, "kT = 5 eV": 2.4e-14, "kT = 10 eV": 1.1e-13}, "agreement": "Its first level, at 7.71 eV, is 3% above ωB97M-V's vertical ionisation energy. Its peak is 9% above that on Hartree–Fock's levels, and its rate at kT = 3 eV is 8% above theirs."}, "in_ωB97M-V": {"dipole_moment_D": 0.93, "mean_polarisability_Å³": 10.8}, "atoms_in_ωB97X-D3(BJ)_Å": "P 0.000 0.000 0.000; S -0.674 -0.428 -1.933; H 0.510 -0.173 -2.506; S -1.921 0.262 0.783; H -1.528 0.109 2.055", "run_times": ["ωB97X-D3(BJ) relaxations of a neutral species, with its vibrations, and its single points in four functionals and with spin–orbit coupling, and its ions at that structure, its Hartree–Fock orbitals and its dipole in small fields, in PySCF (5 atoms): 182 s on 4 vCPUs (AMD EPYC).", "ωB97X-D3(BJ) single points of a neutral and its cation, with the neutral's Hartree–Fock orbitals and G0W0 levels, in PySCF (5 atoms): 39 s on 4 vCPUs (AMD EPYC)."]}